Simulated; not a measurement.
{"formula": "Ba2MgGa2As4", "space_group": "C2/m", "property": "band gap under pressure", "method": {"name": "r²SCAN+rVV10, from cells of slightly less and more volume with the shape and atoms relaxed, at 0 K", "program": "dft", "known_error": "In our tests of r²SCAN on nine mostly stiff crystals without moments, the gap's dE/d ln V was on average 1.0 eV from the measured one and its dE/dP 7 meV per GPa, though a soft crystal's error per GPa can be many times that."}, "caution": "Some of these results are doubtful; see the notes after them.", "values": {"gap_slope_with_pressure_meV_per_GPa": -3.4, "gap_slope_with_log_volume_eV": 0.16, "least_direct_gap_slope_with_log_volume_eV": -1.06, "hydrostatic_bulk_modulus_GPa": 48.2}, "structure": {"cell": {"a": 15.852, "b": 4.05, "c": 7.523, "beta": 108.85}, "sites": [["Ba", "4i", 0.1227, 0, 0.5479], ["Mg", "2a", 0, 0, 0], ["Ga", "4i", 0.334, 0, 0.0171], ["As", "4i", 0.2132, 0, 0.1899], ["As", "4i", 0.4831, 0, 0.2358]], "relaxed_in": "r²SCAN+rVV10", "starting_structure": "a calculated one from the Alexandria database"}, "ground_state": {"method": "r²SCAN+rVV10", "program": "dft", "energy_above_hull_meV_per_atom": 64, "band_gap_eV": 0.17, "magnetic_order": "none"}, "notes_on_the_results": {"notes": ["With 1% less and more volume (steps of 0.01 in ln V), and the shape and atoms relaxed, the pressure changes by +0.49 and −0.47 GPa, which is a bulk modulus of 48.2 GPa. Each 1% of volume changes a by 0.49%, b by 0.26% and c by 0.27%, and the angles too.", "The r²SCAN+rVV10 gap changes by −1 meV when squeezed and by +2 meV when stretched, so dE/d ln V is 0.16 eV and dE/dP is −3.4 meV per GPa.", "The least direct gap changes by +11 meV when squeezed and by −10 meV when stretched, so its dE/d ln V is −1.06 eV and its dE/dP is 22.0 meV per GPa.", "A slope of under 1 eV in the volume is within the method's error, so even its sign is unsure.", "The remaining notes are on the crystal's structure and ground state.", "In r²SCAN+rVV10, a gap as narrow as this crystal's is often half the real one, or less."]}, "run_times": {"this_property": ["r²SCAN+rVV10 relaxation in a fixed cell, 7 runs (9 atoms, 160 k-points): from 13 s to 21 s (both of those: 4 steps) on 16 vCPUs (Intel Xeon), summing to 2.1 min.", "r²SCAN+rVV10 single point with band energies, 3 runs (9 atoms, 96 k-points, bands at 180 k-points): 15 to 29 s each on 16 vCPUs (Intel Xeon), summing to 60 s.", "Together these used 49 vCPU-minutes."]}}